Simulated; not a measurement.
{"formula": "Ca2MgAu2", "space_group": "C2/m", "property": "Bader charges", "method": {"name": "r²SCAN, with Bader's analysis of the density", "program": "our DFT code", "known_error": "In our tests on over 100 crystals, our DFT code's and VASP's mean charges of an element differed by 0.01 e in the median, and by about 0.3 e at most, in perchlorates, where our DFT code's match a calculation with all the electrons."}, "notes": ["Sites are numbered by element in the order of the structure's list, and are given only where an element's atoms differ by 0.05 e or more.", "A Bader charge is not an oxidation state: in a salt it's usually smaller, and in an alloy it also counts how the atoms share the space.", "Our own script averages the atoms' charges, and gives any maximum of the density on a bond between two like atoms of a non-metal or metalloid to those atoms.", "Electrons between the atoms, as in an electride, count as an atom's unless the density has a maximum there.", "The values leave out spin–orbit coupling."], "structure": {"cell": {"a": 12.14, "b": 4.29, "c": 10.95, "beta": 119.77}, "sites": [["Ca", "4i", 0.0175, 0, 0.1789], ["Ca", "4i", 0.1797, 0, 0.6037], ["Mg", "4i", 0.2855, 0, 0.1272], ["Au", "4i", 0.3658, 0, 0.9302], ["Au", "4i", 0.4819, 0, 0.6208]], "relaxed_in": "r²SCAN", "starting_structure": "a calculated one from the Alexandria database"}, "values": {"mean_charges_e": {"Ca": 1.38, "Mg": 1.4, "Au": -2.08}, "charges_of_unlike_sites_e": {"Au1": -2.23, "Au2": -1.93}, "mean_basin_volumes_Å3": {"Ca": 15.6, "Mg": 8.3, "Au": 42.1}}, "ground_state": {"method": "r²SCAN", "program": "our DFT code", "energy_above_hull_meV_per_atom": 42, "magnetic_order": "none"}, "run_times": {"this_property": ["Our DFT code, r²SCAN single point with Bader charges (10 atoms, 400 k-points): 9 s on 16 vCPUs (AMD EPYC)."]}}